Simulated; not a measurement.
{"property": "formation energy and charge levels of a defect in a 2D semiconductor or insulator", "host": "monolayer PtSe₂ (1T)", "formula": "PtSe2", "defect": "Cu on a site of Se", "symbol": "Cu_Se", "series": ["Atoms on a site of Se, in monolayer PtSe₂, with what is put in changing", "Monolayers with Cu on the site of an anion, with the host changing"], "method": "Plane-wave PAW DFT in our DFT code, on a free-standing monolayer that repeats only in its plane, with no symmetry and no vibrations. r²SCAN+rVV10 made 57 rough relaxations in a cell of 36 sites at one k-point, from different sites, remade bonds, random moves and net spins, and from the lowest neutral shapes among 120 relaxations in a learned potential. The search had no starts from the learned potential PET-MAD. In 3,051 other cases its starts gave a neutral form over 0.1 eV (4% of a typical gap) below the other first starts' in 1.0%, and such a form of another defect in 2.4%. That test covered only neutral states. r²SCAN+rVV10 relaxed the lowest few at each charge in the main cell of 75 sites at Γ, and HSE06, which has no dispersion here, relaxed the lowest few of those, and each charge's shape at the next. r²SCAN+rVV10 also tried HSE06's lowest. rev-vdW-DF2 relaxed only r²SCAN+rVV10's lowest, or failing that HSE06's. Each of these three functionals has its own lattice, which is held. Forces were brought under 0.025 eV/Å. The charges from −2 to +2 were tried. The screened hybrid is a single point on HSE06's structure. It is r²SCAN with a share of exact exchange that follows the sheet's calculated screening, from 6% at short range to 100% at long range. Spin–orbit coupling is only in the values that name it, which are single points with any moment along the normal. Each listed charge's lowest state in the main cell was tested by our DFT code's search for lower electronic states. A charged cell is corrected to a lone defect by our own form of the dielectric-slab correction (after Komsa and others, Phys. Rev. X 4, 031044), with r²SCAN+rVV10's static polarisabilities and the far atoms' potentials. The large cell has 192 sites.", "lab_check_and_known_error": "This kind missed its lab check for levels, sites and ionisation energies, and passed it for the type of doping. The levels were measured by tunnelling in Mo and W dichalcogenides on substrates, while these sheets are free, and are themselves uncertain by 0.1 to 0.35 eV. With spin–orbit shifts added, HSE06's one-electron levels missed 21 measured depths by 0.30 eV on average (14% of the gap, against a mark of 10%), mostly by being shallower, and ordered 87% of clearly different pairs rightly. Its charge transition levels missed 12 by 0.29 eV (15%), the screened hybrid's by 0.27 (14%), and both ordered only 55% rightly. HSE06 had the measured type of doping in 24 of 26 cases, and the site, shape or spin in 10 of 14, some of them measured on thicker crystals, and two hosts' ionisation energies missed by 3% on average. Before doubtful measurements were set aside those were 25 of 29, 10 of 15 and, for three hosts, 6%. No formation energy was checked against a measurement. In r²SCAN+rVV10, and mostly in Mo and W dichalcogenides, a cell about twice as large moved formation energies and levels by 0.02 eV on average (under 1% of the mean energy or gap), though a shallow carrier's can move by 0.2. In that functional VASP repeated 49 formation energies to 0.02 eV on average (0.7% of their mean size), and 99 levels to under 0.01 eV (0.3% of the gap). In 59 cases from across this kind, a search with three times the starts found an HSE06 state that was over 0.1 eV lower (4% of a typical gap) at 10 of 195 charges, by up to 0.85 eV, though at none in a Mo or W dichalcogenide.", "definitions": "A defect counts as named while its guests stay near their sites and no other atom leaves its own by most of a bond. Other defects of the same atoms, such as swaps, weren't searched in full. Charge transition levels are thermodynamic, between the lowest shapes and spins found at each charge, and include the weakly screened energy of charging a sheet in vacuum. Of the band gaps, only the screened hybrid's and G₀W₀'s have that energy too, so a level just beyond another method's edge (a negative depth) can be inside a free sheet's gap. The screened hybrid's depths can be a few tenths of an eV too large, as its gap is mostly wider than G₀W₀'s and lacks spin–orbit coupling. A substrate or a dielectric would narrow the gap, and make donors and acceptors shallower. A carrier spreads over the cell if its mean weight on the outer half of the atoms is over 60% of that on all. A charge that is only such a carrier isn't counted, and a method that doesn't hold a charge has no value for its levels. A defect that is positive at mid-gap acts as a donor, and one that is negative as an acceptor, while a neutral one may still be a deep trap. There two charges are given where a level lies within 0.1 eV, and a neutral defect's spread carrier counts as given up. The screening length is 2π times the in-plane polarisability. One-electron levels are Kohn–Sham eigenvalues above that method's valence band, aligned by the far atoms with no charge correction. They're among the ten bands on either side of the last filled one, less those that spread over the cell. Without spin or spin–orbit coupling each holds two electrons. HSE06's solid reservoirs have r²SCAN+rVV10's cells, which are scaled to its own minimum unless they hold layers, chains or molecules. In a limit that is rich in one of the host's elements, the monolayer sets the other's, and no further compound is considered. A method in which the monolayer is unstable against its elements has no such limits. Heights count from the bent sheet, and nearest atoms are in Å from the defect's middle, with z along the normal. Moments are Hirshfeld's. A small v is a vacancy.", "notes": ["HSE06 suits metals poorly, so its formation energies that rest on metallic Pt are less sure, though the levels don't rest on that. In HSE06, r²SCAN+rVV10 and rev-vdW-DF2 that metal has a cohesion of about 4.9, 6.1 and 5.9 eV an atom.", "At the charge +2, r²SCAN+rVV10 didn't hold a further hole at the defect.", "In HSE06 the level to the charge -2 lies well inside the conduction band, and isn't listed."], "host_values": {"lattice_constants_Å": {"HSE06": [3.692], "r²SCAN+rVV10": [3.684], "rev-vdW-DF2": [3.719]}, "bonds_in_HSE06_Å": {"Pt–Se": [2.5]}, "band_gap_eV": {"HSE06": 1.98, "screened hybrid": 2.47, "r²SCAN+rVV10": 1.57, "rev-vdW-DF2": 1.3, "r²SCAN+rVV10 with spin–orbit coupling": 1.4, "G₀W₀ from r²SCAN, on HSE06's structure": 2.35}, "valence_band_from_the_vacuum_eV": {"HSE06": -6.13, "screened hybrid": -6.44, "r²SCAN+rVV10": -5.95, "rev-vdW-DF2": -5.86, "r²SCAN+rVV10 with spin–orbit coupling": -5.75}, "static_screening_length_in_r²SCAN+rVV10_Å": 45.9, "formation_energy_eV_per_formula_unit": {"HSE06": -1.55, "r²SCAN+rVV10": -1.06, "rev-vdW-DF2": -0.88}}, "formation_energy_when_neutral_eV": {"caution": "Some of these results are doubtful; see the notes after them.", "from fcc Cu and solid Se (P3_121)": {"HSE06": 2.25, "r²SCAN+rVV10": 2.42, "rev-vdW-DF2": 2.13, "r²SCAN+rVV10 in the large cell": 2.55}, "on the two limits": "They are lower bounds, since a guest's own compounds with the host's elements may form first, which can raise them by several eV.", "Pt-rich, with Cu from fcc Cu": {"HSE06": 1.47, "r²SCAN+rVV10": 1.89, "rev-vdW-DF2": 1.69}, "Se-rich, with Cu from fcc Cu": {"HSE06": 2.25, "r²SCAN+rVV10": 2.42, "rev-vdW-DF2": 2.13}, "notes_on_the_results": {"caution": ["The defect overlaps its images, so this value depends on the cell's size. In r²SCAN+rVV10 it moves by +0.18 eV from Γ to the zone's boundary."]}}, "charge_with_the_Fermi_level_at_mid_gap": {"HSE06": "0", "screened hybrid": "0", "r²SCAN+rVV10": "0", "rev-vdW-DF2": "0"}, "charges_stable_within_the_gap": {"HSE06": [1, 0, -1], "screened hybrid": [1, 0, -1]}, "charge_transition_levels": [{"transition": "(+1/0)", "from_the_vacuum_eV": {"HSE06": -5.34, "screened hybrid": -5.38, "r²SCAN+rVV10": -5.32, "rev-vdW-DF2": -5.31, "r²SCAN+rVV10 with spin–orbit coupling": -5.34, "r²SCAN+rVV10 in the large cell": -5.33}, "above_the_valence_band_eV": {"HSE06": 0.79, "screened hybrid": 1.06, "r²SCAN+rVV10": 0.63, "rev-vdW-DF2": 0.55, "r²SCAN+rVV10 with spin–orbit coupling": 0.41, "r²SCAN+rVV10 in the large cell": 0.62}, "below_the_conduction_band_eV": {"HSE06": 1.19, "screened hybrid": 1.41, "r²SCAN+rVV10": 0.94, "rev-vdW-DF2": 0.75, "r²SCAN+rVV10 with spin–orbit coupling": 0.99, "r²SCAN+rVV10 in the large cell": 0.95}}, {"transition": "(0/-1)", "from_the_vacuum_eV": {"HSE06": -4.65, "screened hybrid": -4.64, "r²SCAN+rVV10": -4.56, "rev-vdW-DF2": -4.55, "r²SCAN+rVV10 with spin–orbit coupling": -4.51, "r²SCAN+rVV10 in the large cell": -4.56}, "above_the_valence_band_eV": {"HSE06": 1.48, "screened hybrid": 1.8, "r²SCAN+rVV10": 1.39, "rev-vdW-DF2": 1.31, "r²SCAN+rVV10 with spin–orbit coupling": 1.24, "r²SCAN+rVV10 in the large cell": 1.39}, "below_the_conduction_band_eV": {"HSE06": 0.5, "screened hybrid": 0.67, "r²SCAN+rVV10": 0.18, "rev-vdW-DF2": -0.01, "r²SCAN+rVV10 with spin–orbit coupling": 0.16, "r²SCAN+rVV10 in the large cell": 0.18}}], "agreement_of_the_methods": "HSE06, r²SCAN+rVV10 and rev-vdW-DF2 agree on the sign of the formation energy from the elements, and span 0.29 eV, or 12% of the largest. HSE06, screened hybrid, r²SCAN+rVV10 and rev-vdW-DF2 agree on its charge at mid-gap. From the vacuum, the 4 functionals' (+1/0) levels span 0.07 eV, or 4% of HSE06's gap. From the vacuum, the 4 functionals' (0/-1) levels span 0.10 eV, or 5% of HSE06's gap.", "states": [{"charge": 1, "method": "HSE06", "net_spin_μB": 0, "structure": "One Cu lies 0.09 Å outwards from a site of Se, with 3 Pt at 2.52 Å.", "Bader_charges_e": ["Cu +0.33"], "one_electron_levels_in_the_gap_eV": {"HSE06": ["1.42 (×2): empty, 54% on Se, 36% on Pt, 10% on Cu"], "r²SCAN+rVV10 with spin–orbit coupling": ["0.75 (×2): empty", "0.93 (×2): empty"]}, "charge_correction_eV": 0.75, "nearest_atoms": ["Cu 0.00 0.00 1.35", "Pt -1.80 1.04 -0.08", "Pt 1.81 1.04 -0.08", "Pt 0.00 -2.08 -0.08", "Se 1.84 -1.06 -1.38", "Se -1.84 -1.06 -1.38", "Se 0.00 2.13 -1.39", "Se -3.62 -0.01 1.28", "Se 3.63 -0.01 1.27", "Se 1.82 -3.13 1.27", "Se -1.82 -3.14 1.28", "Se -1.80 3.15 1.27", "Se 1.81 3.15 1.27"]}, {"charge": 0, "method": "HSE06", "net_spin_μB": 1, "structure": "One Cu lies on a site of Se, with 3 Pt at 2.50 Å.", "largest_moments_μB": ["Se 0.32", "Pt 0.22", "Cu 0.09", "Se 0.07", "Pt 0.06"], "Bader_charges_e": ["Cu +0.35"], "one_electron_levels_in_the_gap_eV": {"HSE06": ["0.82: up, filled, 58% on Se, 32% on Pt, 11% on Cu", "1.45: up, empty, 52% on Se, 36% on Pt, 11% on Cu", "0.02: down, filled, 77% on Se, 15% on Pt, 9% on Cu", "1.57: down, empty, 52% on Se, 37% on Pt, 11% on Cu", "1.68: down, empty, 54% on Se, 35% on Pt, 11% on Cu"], "r²SCAN+rVV10 with spin–orbit coupling": ["0.68: filled", "0.97 (×2): empty", "1.15: empty"]}, "nearest_atoms": ["Cu 0.00 0.00 1.28", "Pt -0.01 -2.10 -0.07", "Pt -1.81 1.11 -0.05", "Pt 1.79 1.12 -0.05", "Se 1.81 -1.01 -1.34", "Se -1.83 -1.02 -1.34", "Se -0.01 2.19 -1.35", "Se 3.61 0.03 1.28", "Se -3.62 0.02 1.29", "Se 1.80 -3.16 1.25", "Se -1.82 -3.16 1.25", "Se -1.82 3.21 1.29", "Se 1.81 3.22 1.28"]}, {"charge": -1, "method": "HSE06", "net_spin_μB": 2, "structure": "One Cu lies on a site of Se, with 3 Pt at 2.50 Å.", "largest_moments_μB": ["Se 0.26", "Se 0.26", "Se 0.25", "Pt 0.23", "Pt 0.23", "Pt 0.22", "Cu 0.22"], "Bader_charges_e": ["Cu +0.36"], "one_electron_levels_in_the_gap_eV": {"HSE06": ["0.84 (×2): up, filled, 57% on Se, 32% on Pt, 10% on Cu", "0.25: down, filled, 72% on Se, 17% on Pt, 11% on Cu", "1.83 (×2): down, empty, 52% on Se, 37% on Pt, 12% on Cu"], "r²SCAN+rVV10 with spin–orbit coupling": ["0.00: filled", "0.72: filled", "0.88: filled", "1.20: empty", "1.35: empty"]}, "charge_correction_eV": 0.72, "nearest_atoms": ["Cu 0.00 0.00 1.24", "Pt 0.00 -2.14 -0.05", "Pt 1.85 1.07 -0.05", "Pt -1.85 1.07 -0.05", "Se 1.83 -1.05 -1.32", "Se -1.83 -1.05 -1.32", "Se 0.00 2.11 -1.32", "Se 1.83 -3.18 1.26", "Se -1.83 -3.18 1.26", "Se 3.66 0.01 1.26", "Se -1.84 3.17 1.26", "Se 1.84 3.17 1.26", "Se -3.67 0.01 1.26"], "next_states_found": [{"higher_by_eV": {"HSE06": 0.15}, "net_spin_μB": 0, "structure": "One Cu lies on a site of Se, with 3 Pt at 2.49 (×2) and 2.52 Å. Its moments are opposed (a broken-symmetry state), so this isn't a true gap between multiplets."}, {"higher_by_eV": {"HSE06": 0.23}, "net_spin_μB": 0, "structure": "One Cu lies on a site of Se, with 3 Pt at 2.47 and 2.49 (×2) Å. Of the host's atoms, these have drawn apart: Pt–Se from 2.50 to 3.00 Å."}]}], "run_times": ["r²SCAN+rVV10 single point in our DFT code (36 atoms): 16 s on 4 vCPUs (AMD EPYC).", "r²SCAN+rVV10 rough relaxations of the search, up to eight in turn, in our DFT code, 15 runs (36 atoms): 27 to 1,257 s each on 4 vCPUs (AMD EPYC 9755).", "relaxations with a learned potential, and not DFT (36 atoms): 4 s on one shared H100.", "r²SCAN+rVV10 single point in our DFT code, 6 runs (75 atoms): 33 to 172 s each on 16 vCPUs (AMD EPYC, AMD EPYC 9755, Intel Xeon 6975P-C).", "r²SCAN+rVV10 relaxation in our DFT code, 7 runs (75 atoms): 109 to 298 s each on 16 vCPUs (AMD EPYC 9755).", "HSE06 single point in our DFT code (75 atoms): 15 s on one H200.", "HSE06 relaxation in our DFT code, 8 runs (75 atoms): 11 to 21 s each on one H100.", "HSE06 search for a lower electronic state in our DFT code, 4 runs (75 atoms): 29 to 36 s each on one H100.", "r²SCAN+rVV10 search for a lower electronic state in our DFT code, 5 runs (75 atoms): 295 to 1,330 s each on 16 vCPUs (AMD EPYC 9755, Intel Xeon 6975P-C).", "screened hybrid single point in our DFT code (75 atoms): 23 s on one H200.", "screened hybrid single point with a search for a lower electronic state in our DFT code, 4 runs (75 atoms): 38 to 96 s each on one H100.", "rev-vdW-DF2 single point in our DFT code (75 atoms): 21 s on 16 vCPUs (AMD EPYC).", "rev-vdW-DF2 relaxation with a search for a lower electronic state in our DFT code, 4 runs (75 atoms): 77 to 229 s each on 16 vCPUs (AMD EPYC 9755, Intel Xeon 6975P-C).", "r²SCAN+rVV10 spin–orbit single point in our DFT code (75 atoms): 12 s on one H100.", "r²SCAN+rVV10 spin–orbit single point with a search for a lower electronic state in our DFT code, 4 runs (75 atoms): 21 to 40 s each on one H100.", "r²SCAN+rVV10 single point in our DFT code (192 atoms): 16 s on one H200.", "r²SCAN+rVV10 relaxation in our DFT code, 4 runs (192 atoms): 22 to 39 s each on one H100."]}